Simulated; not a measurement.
{"material": "amorphous SiO₂/largely crystalline HfO₂ with an oxide layer of 75% Nb and 25% Y", "family": "dipole layers between amorphous silica and largely crystalline hafnia", "design": {"dopant": "Y", "codopant": "Nb", "share": 75}, "added_cations_1e14_per_cm2": {"Nb": 5.44, "Y": 1.81}, "method": "Learned potentials made this structure. NEP89 quenched the two films, and PET-MAD relaxed them, and then, with every mass set to 25 u, melted the middle of the stack at 5000 K, held it at 3200 K for 4.5 ps, cooled it to 1400 K in 9 ps and then to 100 K, and relaxed it. r²SCAN at 500 eV (PAW, Γ point, dipole correction) then relaxed it for up to 12 steps, towards 0.12 eV/Å. Atoms tagged 0 stayed where the potentials put them, and those tagged 2 moved as one body. The undoped stacks' and crystalline oxides' values were calculated beforehand in the DFT code, with the same PAW files. A threshold shift is the vacuum step of a blank, which is the same stack with a layer of HfO₂, less this stack's.", "check_against_measurements": "This method missed its check: for six elements, differences between mean shifts were 0.32 V off, where 0.25 was allowed and predicting no change gives 0.44. That supports a large change's direction, and not its size. The other quantities are unchecked. No measured shift was compared for Nb. Measured with Y alone, in other stacks: −0.14 V for 0.1 nm of its oxide, and −0.22 V for 0.7 nm (Zheng et al., IEEE Transactions on Electron Devices, 2022).", "limits": "There is no silicon channel, gate metal or fixed charge, and the layer was put at the interface by hand. The potentials have no explicit long-range electrostatics. PET-MAD's energies favour large dipoles more than r²SCAN's do, so it probably exaggerates differences between layers. The slab's free faces can set its gap. The melt's height is fixed by an assumed volume for each oxide, which the added thickness mostly repeats.", "note": "This is one small glass. Its step scatters from glass to glass by 0.6 to 1.2 V, depending on the layer, so only the mean of many is a prediction. A state's shares are as the DFT code divides it among the atoms, and another division would give other shares.", "zero_of_the_shifts": "The blank only adds HfO₂ to HfO₂, which should shift nothing, yet its vacuum step lies 0.26 ± 0.05 V from that of the stack with no layer, for an unknown cause. So the zero of these shifts is unsure by about that much, and those from the blank were mostly more negative than the measured ones. This layer's mean shift is negative from the blank and positive from the stack with no layer, so the calculation doesn't show which way it moves a threshold.", "threshold_shift_of_all_cells_V": {"mean": -0.268, "standard_error": 0.062, "cells": 126, "mean_from_the_stack_with_no_layer": 0.007}, "r2SCAN": {"vacuum_step_hafnia_less_silica_eV": -0.882, "slab_gap_eV": 3.143, "highest_filled_state_shares": {"O": 0.94, "Si": 0.01, "Hf": 0.02, "Y": 0.0, "Nb": 0.03}, "lowest_empty_state_shares": {"O": 0.32, "Si": 0.01, "Hf": 0.01, "Y": 0.0, "Nb": 0.65}, "threshold_shift_V": -0.086, "largest_force_left_eV_per_angstrom": 0.095, "dopants": {"Nb": {"effective_coordination_number": 5.14, "oxygen_bond_angstrom": 1.951, "share_of_its_oxygens_on_Si": 0.19, "share_of_its_oxygens_on_Hf": 0.59}, "Y": {"effective_coordination_number": 5.71, "oxygen_bond_angstrom": 2.253, "share_of_its_oxygens_on_Si": 0.18, "share_of_its_oxygens_on_Hf": 0.55}}, "Si_O_Si_bridges": 45, "oxygens_on_one_Si": 6, "O_O_bonds": 0}, "structure_from_the_learned_potentials": {"cell_angstrom": [10.5, 10.5, 30.0], "elements": "O O O Si O O Si O O Si Si Si O O Si Si O Si O Si O Si Si Si O O Si O Si O O O Si Si O O Si O O Si O O Si O O O O O O O O O O Si O Si Si O O Si O O O O O O O O Si O O O O Hf Hf O O O O O O O O Hf Hf O O Hf O O O Hf O O O O Hf Hf O O O O Hf O Hf O O O Hf O Hf Hf O O O O O Hf Hf Hf O O O Hf Hf O O Hf O Hf O O O Hf O Hf O O O O Hf O Hf O O O O Y O O Nb Nb O O O O O O O Nb O O O Nb Nb Y O O Nb O", "tags": "01101111001111000100001000001101110101111011110100001100111001111000101021211221222121121211111111222211122221221211122112212211122222112112221111111111111111111111111111", "positions_angstrom": [[9.99, 1.163, 5.49], [6.953, 1.272, 11.061], [4.667, 0.782, 13.146], [6.334, 0.602, 7.28], [10.14, 8.2, 9.447], [8.021, 5.198, 12.588], [9.227, 4.247, 13.081], [0.388, 9.271, 11.535], [8.33, 4.993, 7.983], [7.31, 4.896, 9.247], [0.062, 1.696, 9.374], [4.182, 8.466, 9.94], [8.25, 9.535, 10.728], [0.419, 2.793, 10.502], [10.016, 8.405, 7.871], [2.273, 7.023, 7.1], [2.165, 5.665, 6.202], [7.572, 6.516, 11.777], [5.89, 4.426, 8.566], [10.462, 2.546, 6.279], [2.137, 4.033, 8.272], [7.879, 7.685, 6.057], [3.28, 5.068, 14.559], [8.198, 4.75, 6.366], [9.816, 9.944, 7.37], [5.176, 10.099, 6.728], [4.969, 8.501, 6.95], [7.59, 0.715, 6.262], [7.358, 2.732, 11.631], [7.266, 6.215, 10.186], [8.616, 7.689, 7.494], [6.172, 2.977, 12.73], [0.765, 4.278, 10.976], [9.547, 8.595, 10.899], [2.608, 6.528, 8.625], [7.592, 3.694, 10.332], [9.007, 10.452, 6.045], [3.822, 5.921, 15.828], [2.389, 4.602, 10.807], [7.772, 0.379, 10.006], [2.602, 0.006, 11.881], [3.49, 7.952, 6.506], [4.582, 7.139, 12.484], [8.929, 7.425, 11.821], [9.07, 1.23, 9.658], [8.87, 3.648, 16.856], [8.546, 9.016, 5.293], [0.162, 4.588, 12.41], [6.987, 0.029, 8.645], [0.841, 7.789, 7.149], [8.214, 6.169, 5.523], [1.482, 3.083, 5.919], [4.192, 7.14, 10.891], [4.13, 10.049, 12.271], [6.249, 7.796, 6.212], [5.566, 3.624, 7.167], [1.998, 5.235, 9.334], [6.216, 7.036, 12.49], [1.114, 0.496, 9.63], [2.477, 4.132, 6.687], [10.492, 2.224, 7.862], [8.733, 2.782, 12.538], [4.864, 9.679, 10.836], [2.61, 8.934, 9.795], [3.769, 5.959, 13.255], [5.664, 2.043, 7.48], [4.088, 3.887, 6.539], [4.992, 8.235, 8.539], [1.659, 9.912, 10.7], [6.736, 4.058, 6.119], [0.399, 5.349, 9.77], [9.41, 3.754, 5.936], [3.621, 0.428, 22.693], [9.168, 0.496, 20.574], [2.209, 5.685, 23.178], [6.314, 0.761, 15.284], [3.959, 1.385, 15.803], [8.83, 2.186, 24.657], [8.831, 9.182, 24.659], [4.992, 5.614, 20.825], [1.094, 0.435, 22.893], [6.345, 3.936, 22.893], [0.772, 9.186, 24.705], [6.46, 5.476, 19.374], [10.125, 0.434, 24.285], [2.531, 5.803, 21.046], [1.446, 5.824, 17.253], [2.21, 9.185, 23.178], [5.078, 9.382, 20.439], [8.83, 5.686, 24.66], [10.252, 9.256, 20.926], [9.208, 3.981, 20.571], [10.478, 4.266, 18.737], [5.292, 3.833, 19.03], [7.774, 5.777, 20.942], [6.882, 5.756, 17.399], [4.0, 7.413, 20.566], [6.519, 2.191, 19.432], [8.873, 7.429, 22.7], [3.58, 9.183, 24.651], [8.873, 0.43, 22.702], [0.771, 2.186, 24.706], [1.318, 5.722, 19.377], [2.535, 9.135, 20.998], [8.03, 7.611, 16.657], [6.346, 0.437, 22.892], [3.62, 3.932, 22.695], [1.092, 3.935, 22.89], [4.873, 7.435, 24.28], [10.322, 5.663, 20.869], [7.461, 9.186, 23.185], [2.208, 2.186, 23.177], [5.041, 2.042, 20.758], [6.019, 2.185, 24.706], [2.884, 7.328, 18.862], [7.627, 0.397, 19.203], [7.724, 2.14, 21.091], [4.872, 0.434, 24.278], [10.125, 3.934, 24.284], [1.177, 9.315, 19.368], [10.23, 2.262, 20.645], [1.095, 7.434, 22.892], [6.346, 7.436, 22.894], [3.861, 3.869, 20.575], [4.873, 3.935, 24.279], [6.02, 5.684, 24.707], [8.125, 7.774, 18.85], [2.822, 7.366, 16.744], [1.391, 9.044, 17.282], [7.46, 2.186, 23.184], [3.578, 2.183, 24.648], [3.58, 5.686, 24.65], [0.773, 5.684, 24.704], [10.125, 7.434, 24.284], [5.284, 0.737, 18.334], [9.254, 7.458, 20.604], [3.622, 7.431, 22.693], [7.471, 6.505, 15.104], [9.292, 8.904, 15.774], [8.87, 3.933, 22.702], [7.46, 5.686, 23.186], [6.02, 9.187, 24.706], [3.739, 0.469, 20.589], [9.434, 6.113, 16.693], [1.728, 4.547, 14.866], [0.261, 7.493, 19.209], [9.417, 4.394, 14.665], [2.08, 2.238, 15.027], [2.554, 4.036, 19.135], [5.616, 7.391, 19.211], [5.41, 2.2, 14.302], [6.658, 9.104, 19.273], [2.561, 0.38, 19.018], [4.166, 8.618, 13.084], [2.52, 2.166, 21.043], [1.045, 0.321, 14.814], [1.666, 7.795, 15.059], [7.691, 9.05, 20.986], [6.41, 3.485, 15.37], [0.622, 9.22, 15.593], [6.637, 9.13, 17.263], [7.76, 3.814, 19.21], [10.423, 0.327, 18.956], [7.668, 4.768, 15.951], [0.13, 4.57, 16.559], [1.215, 2.23, 18.975], [0.999, 2.803, 16.759], [3.896, 3.521, 14.308], [5.106, 0.036, 16.598], [4.059, 9.02, 16.462]]}, "structure_after_r2SCAN": {"cell_angstrom": [10.5, 10.5, 30.0], "elements": "O O O Si O O Si O O Si Si Si O O Si Si O Si O Si O Si Si Si O O Si O Si O O O Si Si O O Si O O Si O O Si O O O O O O O O O O Si O Si Si O O Si O O O O O O O O Si O O O O Hf Hf O O O O O O O O Hf Hf O O Hf O O O Hf O O O O Hf Hf O O O O Hf O Hf O O O Hf O Hf Hf O O O O O Hf Hf Hf O O O Hf Hf O O Hf O Hf O O O Hf O Hf O O O O Hf O Hf O O O O Y O O Nb Nb O O O O O O O Nb O O O Nb Nb Y O O Nb O", "tags": "01101111001111000100001000001101110101111011110100001100111001111000101021211221222121121211111111222211122221221211122112212211122222112112221111111111111111111111111111", "positions_angstrom": [[9.99, 1.163, 5.49], [7.018, 1.279, 11.072], [4.723, 0.945, 13.093], [6.334, 0.602, 7.28], [10.169, 8.21, 9.44], [8.086, 5.208, 12.552], [9.289, 4.264, 13.062], [0.406, 9.34, 11.506], [8.33, 4.993, 7.983], [7.31, 4.896, 9.247], [0.089, 1.685, 9.367], [4.219, 8.549, 9.936], [8.238, 9.495, 10.719], [0.42, 2.786, 10.496], [10.016, 8.405, 7.871], [2.273, 7.023, 7.1], [2.165, 5.665, 6.202], [7.643, 6.536, 11.761], [5.89, 4.426, 8.566], [10.462, 2.546, 6.279], [2.137, 4.033, 8.272], [7.879, 7.685, 6.057], [3.425, 5.257, 14.54], [8.198, 4.75, 6.366], [9.816, 9.944, 7.37], [5.176, 10.099, 6.728], [4.969, 8.501, 6.95], [7.59, 0.715, 6.262], [7.419, 2.757, 11.597], [7.283, 6.211, 10.187], [8.616, 7.689, 7.494], [6.201, 3.107, 12.615], [0.802, 4.263, 10.962], [9.582, 8.618, 10.887], [2.608, 6.528, 8.625], [7.67, 3.68, 10.281], [9.007, 10.452, 6.045], [4.019, 6.12, 15.772], [2.424, 4.586, 10.79], [7.789, 0.357, 10.005], [2.647, 0.05, 11.875], [3.49, 7.952, 6.506], [4.699, 7.278, 12.467], [9.017, 7.414, 11.793], [9.125, 1.152, 9.663], [9.043, 3.898, 16.853], [8.546, 9.016, 5.293], [0.233, 4.57, 12.404], [6.987, 0.029, 8.645], [0.841, 7.789, 7.149], [8.214, 6.169, 5.523], [1.482, 3.083, 5.919], [4.286, 7.242, 10.89], [4.208, 10.19, 12.235], [6.249, 7.796, 6.212], [5.566, 3.624, 7.167], [2.017, 5.232, 9.332], [6.32, 7.108, 12.482], [1.19, 0.529, 9.599], [2.477, 4.132, 6.687], [10.492, 2.224, 7.862], [8.766, 2.798, 12.546], [4.89, 9.807, 10.77], [2.635, 8.955, 9.801], [3.854, 6.117, 13.213], [5.664, 2.043, 7.48], [4.088, 3.887, 6.539], [4.992, 8.235, 8.539], [1.704, 9.956, 10.696], [6.736, 4.058, 6.119], [0.423, 5.343, 9.772], [9.41, 3.754, 5.936], [3.983, 0.71, 22.606], [9.488, 0.761, 20.48], [2.571, 5.967, 23.091], [6.499, 0.972, 15.176], [4.151, 1.574, 15.753], [9.192, 2.468, 24.571], [9.194, 9.464, 24.572], [5.308, 5.896, 20.751], [1.456, 0.718, 22.806], [6.707, 4.219, 22.806], [1.134, 9.468, 24.618], [6.768, 5.766, 19.318], [10.487, 0.717, 24.198], [2.859, 6.097, 20.952], [1.683, 6.082, 17.186], [2.572, 9.467, 23.092], [5.428, 9.693, 20.342], [9.192, 5.969, 24.573], [10.6, 9.529, 20.846], [9.528, 4.252, 20.494], [10.756, 4.534, 18.66], [5.598, 4.119, 18.952], [8.105, 6.078, 20.869], [7.128, 6.008, 17.321], [4.306, 7.698, 20.474], [6.833, 2.47, 19.356], [9.235, 7.712, 22.614], [3.942, 9.465, 24.564], [9.235, 0.712, 22.615], [1.133, 2.468, 24.619], [1.621, 5.994, 19.303], [2.884, 9.414, 20.908], [8.232, 7.808, 16.552], [6.708, 0.72, 22.806], [3.982, 4.214, 22.608], [1.454, 4.217, 22.803], [5.235, 7.717, 24.193], [10.652, 5.931, 20.798], [7.823, 9.468, 23.099], [2.57, 2.468, 23.091], [5.368, 2.318, 20.675], [6.381, 2.467, 24.619], [3.158, 7.619, 18.777], [7.929, 0.666, 19.108], [8.06, 2.403, 20.999], [5.235, 0.716, 24.192], [10.487, 4.216, 24.197], [1.496, 9.575, 19.282], [10.551, 2.533, 20.557], [1.457, 7.716, 22.805], [6.708, 7.719, 22.808], [4.178, 4.149, 20.479], [5.235, 4.217, 24.192], [6.382, 5.967, 24.62], [8.41, 8.008, 18.762], [3.05, 7.612, 16.654], [1.624, 9.283, 17.179], [7.822, 2.468, 23.098], [3.94, 2.465, 24.562], [3.942, 5.968, 24.563], [1.135, 5.966, 24.618], [10.487, 7.716, 24.197], [5.574, 1.042, 18.234], [9.581, 7.729, 20.52], [3.984, 7.713, 22.606], [7.707, 6.692, 15.009], [9.518, 9.072, 15.665], [9.232, 4.216, 22.615], [7.822, 5.968, 23.1], [6.382, 9.469, 24.619], [4.06, 0.752, 20.499], [9.679, 6.331, 16.573], [1.868, 4.776, 14.854], [0.555, 7.758, 19.12], [9.541, 4.489, 14.622], [2.241, 2.43, 14.995], [2.848, 4.312, 19.051], [5.911, 7.676, 19.145], [5.534, 2.377, 14.242], [6.989, 9.368, 19.193], [2.877, 0.642, 18.918], [4.338, 8.769, 13.056], [2.851, 2.44, 20.945], [1.24, 0.528, 14.729], [1.915, 8.019, 14.962], [8.046, 9.337, 20.892], [6.596, 3.684, 15.246], [0.836, 9.42, 15.496], [6.912, 9.395, 17.187], [8.051, 4.109, 19.171], [10.732, 0.584, 18.87], [7.859, 4.948, 15.877], [0.356, 4.817, 16.525], [1.52, 2.486, 18.902], [1.186, 3.011, 16.714], [4.036, 3.716, 14.3], [5.351, 0.258, 16.55], [4.325, 9.227, 16.439]]}, "run_times": ["melt and quench of 2 cells with the learned potential PET-MAD, 64 runs (170 atoms): 3,307 to 7,091 s each on 4 vCPUs (AMD EPYC, Intel Xeon).", "r²SCAN relaxation, 127 runs (170 atoms): 112 to 1,051 s each on 16 vCPUs (AMD EPYC, Intel Xeon).", "HSE06 single point, 4 runs (170 atoms): 429 to 949 s each on 16 vCPUs (AMD EPYC, Intel Xeon)."]}